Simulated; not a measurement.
{"material": "amorphous SiO₂/largely crystalline HfO₂ with an oxide layer of 75% Al and 25% Ge", "family": "dipole layers between amorphous silica and largely crystalline hafnia", "design": {"dopant": "Ge", "codopant": "Al", "share": 75}, "added_cations_1e14_per_cm2": {"Al": 5.44, "Ge": 1.81}, "method": "Learned potentials made this structure. NEP89 quenched the two films, and PET-MAD relaxed them, and then, with every mass set to 25 u, melted the middle of the stack at 5000 K, held it at 3200 K for 4.5 ps, cooled it to 1400 K in 9 ps and then to 100 K, and relaxed it. r²SCAN at 500 eV (PAW, Γ point, dipole correction) then relaxed it for up to 12 steps, towards 0.12 eV/Å. Atoms tagged 0 stayed where the potentials put them, and those tagged 2 moved as one body. The undoped stacks' and crystalline oxides' values were calculated beforehand in the DFT code, with the same PAW files. A threshold shift is the vacuum step of a blank, which is the same stack with a layer of HfO₂, less this stack's.", "check_against_measurements": "This method missed its check: for six elements, differences between mean shifts were 0.32 V off, where 0.25 was allowed and predicting no change gives 0.44. That supports a large change's direction, and not its size. The other quantities are unchecked. Measured with Al alone, in other stacks: +40 mV for each 10¹⁴/cm² (Suarez-Segovia et al., IEEE Electron Device Letters), and +0.12 V for 0.56 nm of its oxide (Zheng et al., IEEE Transactions on Electron Devices, 2022). No measured shift was compared for Ge.", "limits": "There is no silicon channel, gate metal or fixed charge, and the layer was put at the interface by hand. The potentials have no explicit long-range electrostatics. PET-MAD's energies favour large dipoles more than r²SCAN's do, so it probably exaggerates differences between layers. The slab's free faces can set its gap. The melt's height is fixed by an assumed volume for each oxide, which the added thickness mostly repeats.", "note": "This is one small glass. Its step scatters from glass to glass by 0.6 to 1.2 V, depending on the layer, so only the mean of many is a prediction. A state's shares are as the DFT code divides it among the atoms, and another division would give other shares.", "zero_of_the_shifts": "The blank only adds HfO₂ to HfO₂, which should shift nothing, yet its vacuum step lies 0.26 ± 0.05 V from that of the stack with no layer, for an unknown cause. So the zero of these shifts is unsure by about that much, and those from the blank were mostly more negative than the measured ones.", "threshold_shift_of_all_cells_V": {"mean": 0.224, "standard_error": 0.083, "cells": 125, "mean_from_the_stack_with_no_layer": 0.476}, "r2SCAN": {"vacuum_step_hafnia_less_silica_eV": -2.655, "slab_gap_eV": 3.918, "highest_filled_state_shares": {"O": 0.96, "Si": 0.04, "Hf": 0.0, "Al": 0.0, "Ge": 0.0}, "lowest_empty_state_shares": {"O": 0.44, "Si": 0.0, "Hf": 0.5, "Al": 0.02, "Ge": 0.04}, "threshold_shift_V": 1.426, "largest_force_left_eV_per_angstrom": 0.117, "dopants": {"Al": {"effective_coordination_number": 3.86, "oxygen_bond_angstrom": 1.762, "share_of_its_oxygens_on_Si": 0.18, "share_of_its_oxygens_on_Hf": 0.68}, "Ge": {"effective_coordination_number": 3.83, "oxygen_bond_angstrom": 1.757, "share_of_its_oxygens_on_Si": 0.0, "share_of_its_oxygens_on_Hf": 0.62}}, "Si_O_Si_bridges": 46, "oxygens_on_one_Si": 4, "O_O_bonds": 0}, "structure_from_the_learned_potentials": {"cell_angstrom": [10.5, 10.5, 29.0], "elements": "O Si O O Si Si O O O O O Si O Si O Si O O Si O O O O Si Si O Si O Si O Si O O O Si Si O O Si O O O Si O Si O Si Si Si O O O Si Si O O O Si O O O O O O O Si O O O O O O O O O Hf Hf O O O O O O O O Hf O O O O O O O Hf O O O O O O Hf Hf O O O O Hf O Hf Hf O O O Hf Hf O O O O Hf O O O Hf O Hf O O O Hf Hf Hf O Hf O Hf O Hf Hf Hf Hf O O Hf O O Al Al Al Al Ge O O O O Al O Ge O O O Al O O O", "tags": "100000110010011000101101101111001010101110010001001100001110001000001010212211122222122112221212211112211111122111121221112122222222221111221111111111111111111111111", "positions_angstrom": [[8.682, 9.277, 9.794], [5.124, 1.172, 6.379], [5.323, 3.706, 8.717], [8.865, 1.651, 6.082], [7.66, 2.62, 6.601], [10.136, 1.412, 7.052], [8.209, 0.708, 12.512], [4.054, 0.294, 10.514], [8.237, 4.099, 6.349], [4.528, 6.225, 8.723], [0.452, 0.768, 12.483], [8.641, 9.618, 8.209], [7.549, 8.554, 5.358], [4.854, 1.359, 11.402], [3.792, 2.524, 11.726], [0.167, 6.698, 8.744], [8.772, 8.165, 7.507], [3.753, 8.69, 9.184], [2.958, 10.032, 9.603], [9.89, 0.076, 7.931], [10.21, 4.161, 10.466], [5.549, 0.889, 12.769], [0.75, 8.021, 7.947], [9.327, 8.204, 10.861], [1.03, 9.799, 12.088], [2.434, 0.303, 8.243], [6.591, 7.664, 11.61], [8.153, 7.303, 11.449], [2.579, 3.304, 11.0], [3.256, 4.441, 10.087], [5.025, 7.752, 8.768], [9.002, 6.321, 5.539], [6.092, 1.867, 10.456], [10.246, 2.674, 8.081], [9.549, 1.485, 12.082], [6.013, 2.256, 8.914], [10.164, 8.917, 12.023], [3.163, 4.462, 7.32], [0.021, 2.74, 9.695], [1.655, 3.88, 12.181], [6.554, 9.064, 12.449], [3.552, 1.296, 5.999], [1.809, 5.321, 7.018], [8.084, 5.445, 16.824], [9.44, 5.14, 6.567], [1.423, 5.681, 8.571], [2.34, 0.419, 6.633], [0.055, 4.214, 12.09], [8.935, 7.883, 5.899], [7.305, 10.165, 7.485], [1.704, 9.762, 10.599], [9.667, 2.981, 12.743], [4.047, 4.688, 8.712], [1.264, 8.144, 6.398], [5.156, 1.198, 8.017], [0.493, 4.634, 6.297], [6.002, 7.855, 10.085], [6.871, 10.5, 13.137], [9.574, 1.653, 10.452], [9.471, 5.82, 8.045], [0.996, 1.225, 6.228], [10.416, 8.448, 5.494], [10.349, 5.538, 12.919], [2.024, 6.709, 6.152], [6.22, 2.295, 5.889], [6.49, 9.203, 6.437], [7.465, 2.416, 8.205], [5.609, 8.139, 7.292], [10.357, 7.151, 10.212], [2.268, 9.375, 6.111], [1.605, 2.426, 10.009], [5.518, 10.246, 5.702], [4.303, 5.046, 23.592], [5.172, 4.951, 20.01], [6.788, 10.294, 21.825], [8.263, 3.295, 23.212], [9.138, 6.762, 19.609], [5.225, 10.307, 18.006], [0.034, 0.195, 17.911], [1.538, 3.291, 21.826], [4.306, 8.543, 23.589], [6.785, 3.296, 21.829], [9.51, 3.303, 21.624], [4.306, 1.544, 23.589], [10.031, 7.089, 17.768], [5.673, 5.046, 22.119], [4.263, 10.297, 21.632], [5.06, 5.562, 15.014], [1.165, 9.266, 16.054], [1.538, 6.791, 21.828], [1.863, 1.539, 23.639], [9.558, 1.547, 23.578], [0.058, 1.525, 20.014], [0.424, 5.042, 22.111], [2.364, 10.372, 18.289], [7.117, 8.546, 23.64], [1.862, 5.039, 23.641], [1.928, 2.854, 18.233], [2.845, 8.367, 19.628], [9.903, 3.564, 17.789], [6.332, 1.535, 18.149], [0.428, 8.541, 22.109], [4.259, 6.797, 21.634], [0.122, 5.128, 19.834], [8.034, 8.524, 19.356], [5.428, 1.638, 19.965], [8.723, 3.909, 15.85], [9.703, 1.007, 15.458], [6.366, 8.601, 18.084], [0.428, 1.541, 22.108], [7.118, 1.544, 23.639], [7.479, 2.295, 16.536], [7.724, 10.451, 17.633], [9.126, 10.427, 19.38], [3.853, 3.275, 19.596], [1.863, 8.543, 23.64], [5.386, 8.536, 19.974], [6.787, 6.794, 21.83], [1.54, 10.292, 21.823], [1.144, 4.829, 17.768], [7.458, 8.02, 16.566], [4.96, 7.032, 17.79], [9.556, 5.047, 23.585], [9.112, 3.51, 19.58], [9.558, 8.543, 23.58], [8.264, 6.793, 23.213], [4.258, 3.3, 21.634], [9.511, 6.796, 21.624], [7.116, 5.044, 23.642], [3.008, 3.29, 23.218], [8.264, 10.293, 23.21], [5.675, 1.544, 22.118], [9.514, 10.295, 21.624], [3.01, 10.291, 23.215], [2.885, 1.478, 20.087], [3.692, 6.447, 16.036], [8.026, 1.734, 19.406], [3.976, 6.586, 19.493], [3.01, 6.791, 23.218], [5.676, 8.545, 22.117], [3.918, 10.172, 19.602], [2.738, 4.473, 16.47], [2.748, 4.969, 19.311], [1.349, 8.556, 18.204], [2.028, 1.534, 15.912], [7.073, 10.476, 14.732], [8.056, 0.651, 15.961], [2.972, 2.754, 16.753], [0.36, 6.078, 14.478], [1.476, 1.293, 18.982], [8.816, 6.985, 16.385], [0.097, 8.657, 19.853], [3.773, 8.34, 15.571], [4.538, 2.61, 17.671], [2.142, 6.776, 17.663], [2.254, 8.544, 14.755], [0.1, 4.83, 15.758], [0.682, 0.468, 16.167], [1.946, 6.779, 14.765], [8.024, 5.15, 19.628], [5.993, 6.45, 12.484], [6.318, 5.498, 13.88], [7.657, 4.509, 14.316], [2.005, 9.318, 13.251], [9.634, 7.269, 14.927]]}, "structure_after_r2SCAN": {"cell_angstrom": [10.5, 10.5, 29.0], "elements": "O Si O O Si Si O O O O O Si O Si O Si O O Si O O O O Si Si O Si O Si O Si O O O Si Si O O Si O O O Si O Si O Si Si Si O O O Si Si O O O Si O O O O O O O Si O O O O O O O O O Hf Hf O O O O O O O O Hf O O O O O O O Hf O O O O O O Hf Hf O O O O Hf O Hf Hf O O O Hf Hf O O O O Hf O O O Hf O Hf O O O Hf Hf Hf O Hf O Hf O Hf Hf Hf Hf O O Hf O O Al Al Al Al Ge O O O O Al O Ge O O O Al O O O", "tags": "100000110010011000101101101111001010101110010001001100001110001000001010212211122222122112221212211112211111122111121221112122222222221111221111111111111111111111111", "positions_angstrom": [[8.671, 9.285, 9.8], [5.124, 1.172, 6.379], [5.323, 3.706, 8.717], [8.865, 1.651, 6.082], [7.66, 2.62, 6.601], [10.136, 1.412, 7.052], [8.074, 0.789, 12.485], [3.958, 0.324, 10.528], [8.237, 4.099, 6.349], [4.528, 6.225, 8.723], [0.3, 0.816, 12.445], [8.641, 9.618, 8.209], [7.549, 8.554, 5.358], [4.735, 1.417, 11.39], [3.664, 2.562, 11.765], [0.167, 6.698, 8.744], [8.772, 8.165, 7.507], [3.753, 8.69, 9.184], [2.926, 10.02, 9.584], [9.89, 0.076, 7.931], [10.114, 4.189, 10.404], [5.409, 0.953, 12.765], [0.75, 8.021, 7.947], [9.286, 8.201, 10.864], [0.948, 9.885, 11.998], [2.434, 0.303, 8.243], [6.537, 7.72, 11.532], [8.104, 7.342, 11.504], [2.483, 3.368, 11.008], [3.23, 4.44, 10.078], [5.025, 7.752, 8.768], [9.002, 6.321, 5.539], [6.001, 1.9, 10.47], [10.246, 2.674, 8.081], [9.412, 1.555, 12.042], [6.013, 2.256, 8.914], [10.14, 8.919, 12.018], [3.163, 4.462, 7.32], [-0.05, 2.756, 9.683], [1.542, 4.02, 12.151], [6.438, 9.147, 12.298], [3.552, 1.296, 5.999], [1.809, 5.321, 7.018], [7.486, 5.513, 16.395], [9.44, 5.14, 6.567], [1.423, 5.681, 8.571], [2.34, 0.419, 6.633], [-0.074, 4.29, 12.019], [8.935, 7.883, 5.899], [7.305, 10.165, 7.485], [1.61, 9.791, 10.517], [9.557, 3.052, 12.703], [4.047, 4.688, 8.712], [1.264, 8.144, 6.398], [5.156, 1.198, 8.017], [0.493, 4.634, 6.297], [6.077, 7.895, 9.983], [6.73, 10.542, 13.039], [9.458, 1.695, 10.419], [9.471, 5.82, 8.045], [0.996, 1.225, 6.228], [10.416, 8.448, 5.494], [10.1, 5.635, 12.763], [2.024, 6.709, 6.152], [6.22, 2.295, 5.889], [6.49, 9.203, 6.437], [7.465, 2.416, 8.205], [5.609, 8.139, 7.292], [10.307, 7.149, 10.203], [2.268, 9.375, 6.111], [1.517, 2.446, 10.061], [5.518, 10.246, 5.702], [3.489, 5.265, 23.311], [4.388, 5.159, 19.744], [5.974, 10.514, 21.544], [7.448, 3.514, 22.93], [8.377, 6.953, 19.314], [4.566, 10.503, 17.721], [-0.639, 0.394, 17.618], [0.724, 3.511, 21.545], [3.491, 8.763, 23.308], [5.971, 3.515, 21.548], [8.696, 3.522, 21.343], [3.492, 1.764, 23.308], [9.369, 7.227, 17.514], [4.859, 5.265, 21.838], [3.449, 10.516, 21.351], [4.556, 5.745, 14.761], [0.57, 9.508, 15.769], [0.724, 7.011, 21.547], [1.049, 1.759, 23.358], [8.744, 1.766, 23.297], [-0.68, 1.728, 19.726], [-0.39, 5.261, 21.83], [1.678, 10.607, 18.0], [6.303, 8.765, 23.359], [1.048, 5.258, 23.36], [1.236, 3.039, 17.894], [2.103, 8.632, 19.389], [9.234, 3.747, 17.551], [5.636, 1.726, 17.87], [-0.387, 8.76, 21.828], [3.445, 7.016, 21.352], [-0.662, 5.331, 19.6], [7.275, 8.694, 19.128], [4.667, 1.812, 19.683], [8.244, 3.938, 15.533], [9.158, 1.477, 15.332], [5.638, 8.743, 17.823], [-0.386, 1.76, 21.827], [6.304, 1.763, 23.358], [6.852, 2.458, 16.31], [7.096, 10.62, 17.431], [8.418, 10.612, 19.109], [3.121, 3.481, 19.312], [1.049, 8.762, 23.358], [4.62, 8.771, 19.696], [5.973, 7.014, 21.548], [0.726, 10.511, 21.542], [0.461, 5.034, 17.539], [6.816, 8.095, 16.407], [4.321, 7.105, 17.621], [8.742, 5.266, 23.304], [8.35, 3.723, 19.291], [8.744, 8.762, 23.299], [7.45, 7.012, 22.932], [3.444, 3.519, 21.353], [8.696, 7.015, 21.343], [6.302, 5.264, 23.361], [2.194, 3.51, 22.937], [7.45, 10.512, 22.928], [4.861, 1.763, 21.837], [8.7, 10.514, 21.343], [2.196, 10.51, 22.934], [2.124, 1.712, 19.821], [3.186, 6.569, 15.842], [7.285, 1.948, 19.154], [3.154, 6.79, 19.225], [2.196, 7.01, 22.937], [4.862, 8.764, 21.836], [3.22, 10.432, 19.307], [2.169, 4.721, 16.289], [1.955, 5.129, 19.137], [0.663, 8.77, 17.953], [1.496, 1.727, 15.59], [6.86, 10.413, 14.628], [7.56, 0.86, 15.841], [2.347, 2.982, 16.456], [-0.12, 6.289, 14.315], [0.747, 1.51, 18.698], [8.174, 7.09, 16.101], [-0.652, 8.894, 19.559], [3.279, 8.526, 15.613], [3.879, 2.811, 17.399], [1.521, 6.977, 17.528], [1.854, 8.772, 14.669], [-0.422, 5.009, 15.555], [0.129, 0.718, 15.9], [1.447, 7.025, 14.642], [7.255, 5.358, 19.255], [5.79, 6.56, 12.344], [5.861, 5.52, 13.688], [7.126, 4.404, 14.001], [1.982, 9.499, 13.14], [9.061, 7.407, 14.687]]}, "run_times": ["melt and quench of 2 cells with the learned potential PET-MAD, 64 runs (165 atoms): 2,256 to 6,742 s each on 4 vCPUs (AMD EPYC, Intel Xeon).", "r²SCAN relaxation, 128 runs (165 atoms): 96 to 715 s each on 16 vCPUs (AMD EPYC, Intel Xeon).", "HSE06 single point, 4 runs (165 atoms): 383 to 537 s each on 16 vCPUs (AMD EPYC)."]}